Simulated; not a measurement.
{"series": "X–H + H in a bond of the channel → bare X + H₂, in a cell of charge +1 (X is the site's own atom), at the dangling bond that H131 leaves in a stack of nitrided SiO₂ on Si(110), and in stacks of the same bonding, by the channel's share of Ge", "what_changes": "the channel's share of Ge", "about": "These values are gathered from the members' own records, and the series may have further members that aren't given here. A pair of members is compared in the methods that have both. The methods disagree on it if two put it in opposite orders, each by more than any stated margin, and it's otherwise too close to tell if one is within that margin. Signs are counted likewise. A percentage is null where the mean size is within the margin. Agreement between methods doesn't show that they're right.", "quantities": [{"quantity": "the barrier from the start, in eV", "methods_and_checks": ["Plane-wave PAW DFT, with waves that fade out about a cutoff of 510 eV and end at 561, the one k-point (¼, ¼, ¼) and 0.01 eV of Gaussian smearing. A learned potential proposed each route, and r²SCAN and HSE06 each relaxed its ends and its elastic band, unless a member's note says otherwise. The other hybrids are single points on HSE06's path, and the other functionals on r²SCAN's. Each member has its own lowest route, so the partner atoms can differ, as well as what the series changes. A route has a start and an end. Each is this route's own local minimum, with the reactants or the products side by side, and their lowest form can lie well under it. A site alone was relaxed once from the clean stack's structure, with no search for lower forms. Against 10 measured activation energies of H₂'s reaction with dangling bonds and of the H's loss, with zero-point terms, HSE06 was 0.35 eV off on average (16% of their size). That missed our marks, but beat predicting no change between like cases. The others' mean misses were: HISS 0.36 eV (17%), r²SCAN 0.39 eV (18%). At the Si and Ge of a channel, its barriers counted from H₂ in the gas were on average 0.33 eV too low (21%), and its energies to free an H atom 0.48 eV too high (18%). Some of the measured barriers count from H₂ dissolved in the oxide, which could move that first error by 0.1 eV (6%) either way. Those are all in Si, SiGe, SiC or SiO₂, and no other material's, passivant's or step's energy was checked."], "members": [{"member": "0%: a dangling bond on N, backed by two Si, with Si", "note": "In HSE06 N130 doesn't end bare, but bonded to Si1 too. "}, {"member": "25%: a dangling bond on N, backed by two Si, with Si₀.₇₅Ge₀.₂₅", "note": "In HSE06 N130 doesn't end bare, but bonded to Si1 too. "}]}, {"quantity": "the reverse barrier, in eV", "methods_and_checks": ["Plane-wave PAW DFT, with waves that fade out about a cutoff of 510 eV and end at 561, the one k-point (¼, ¼, ¼) and 0.01 eV of Gaussian smearing. A learned potential proposed each route, and r²SCAN and HSE06 each relaxed its ends and its elastic band, unless a member's note says otherwise. The other hybrids are single points on HSE06's path, and the other functionals on r²SCAN's. Each member has its own lowest route, so the partner atoms can differ, as well as what the series changes. A route has a start and an end. Each is this route's own local minimum, with the reactants or the products side by side, and their lowest form can lie well under it. A site alone was relaxed once from the clean stack's structure, with no search for lower forms. Against 10 measured activation energies of H₂'s reaction with dangling bonds and of the H's loss, with zero-point terms, HSE06 was 0.35 eV off on average (16% of their size). That missed our marks, but beat predicting no change between like cases. The others' mean misses were: HISS 0.36 eV (17%), r²SCAN 0.39 eV (18%). At the Si and Ge of a channel, its barriers counted from H₂ in the gas were on average 0.33 eV too low (21%), and its energies to free an H atom 0.48 eV too high (18%). Some of the measured barriers count from H₂ dissolved in the oxide, which could move that first error by 0.1 eV (6%) either way. Those are all in Si, SiGe, SiC or SiO₂, and no other material's, passivant's or step's energy was checked."], "members": [{"member": "0%: a dangling bond on N, backed by two Si, with Si", "note": "In HSE06 N130 doesn't end bare, but bonded to Si1 too. ", "HISS": 2.01}, {"member": "25%: a dangling bond on N, backed by two Si, with Si₀.₇₅Ge₀.₂₅", "note": "In HSE06 N130 doesn't end bare, but bonded to Si1 too. "}]}, {"quantity": "the reaction energy, in eV", "methods_and_checks": ["Plane-wave PAW DFT, with waves that fade out about a cutoff of 510 eV and end at 561, the one k-point (¼, ¼, ¼) and 0.01 eV of Gaussian smearing. A learned potential proposed each route, and r²SCAN and HSE06 each relaxed its ends and its elastic band, unless a member's note says otherwise. The other hybrids are single points on HSE06's path, and the other functionals on r²SCAN's. Each member has its own lowest route, so the partner atoms can differ, as well as what the series changes. A route has a start and an end. Each is this route's own local minimum, with the reactants or the products side by side, and their lowest form can lie well under it. A site alone was relaxed once from the clean stack's structure, with no search for lower forms. Against 10 measured activation energies of H₂'s reaction with dangling bonds and of the H's loss, with zero-point terms, HSE06 was 0.35 eV off on average (16% of their size). That missed our marks, but beat predicting no change between like cases. The others' mean misses were: HISS 0.36 eV (17%), r²SCAN 0.39 eV (18%). At the Si and Ge of a channel, its barriers counted from H₂ in the gas were on average 0.33 eV too low (21%), and its energies to free an H atom 0.48 eV too high (18%). Some of the measured barriers count from H₂ dissolved in the oxide, which could move that first error by 0.1 eV (6%) either way. Those are all in Si, SiGe, SiC or SiO₂, and no other material's, passivant's or step's energy was checked."], "members": [{"member": "0%: a dangling bond on N, backed by two Si, with Si", "note": "In HSE06 N130 doesn't end bare, but bonded to Si1 too. ", "HSE06": 0.55, "HISS": 0.67, "r²SCAN": 0.4}, {"member": "25%: a dangling bond on N, backed by two Si, with Si₀.₇₅Ge₀.₂₅", "note": "In HSE06 N130 doesn't end bare, but bonded to Si1 too. ", "HSE06": 0.59, "HISS": 0.7, "r²SCAN": 0.44}], "agreement": {"margin": 0.05, "all methods": {"on_each_member's_sign": {"agree": 2, "disagree": 0}, "on_each_pair's_order": {"agree": 0, "disagree": 0, "too_close_to_tell": 1}}, "HISS against HSE06": {"on_each_member's_sign": {"agree": 2, "disagree": 0}, "on_each_pair's_order": {"agree": 0, "disagree": 0, "too_close_to_tell": 1}, "mean_difference": 0.115, "mean_absolute_difference_as_percent_of_the_mean_size": 20.2, "mean_absolute_difference_in_changes_between_members_as_percent_of_their_mean_size": null}, "r²SCAN against HSE06": {"on_each_member's_sign": {"agree": 2, "disagree": 0}, "on_each_pair's_order": {"agree": 0, "disagree": 0, "too_close_to_tell": 1}, "mean_difference": -0.15, "mean_absolute_difference_as_percent_of_the_mean_size": 26.3, "mean_absolute_difference_in_changes_between_members_as_percent_of_their_mean_size": null}}}]}